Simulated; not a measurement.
{"film": "amorphous In–Ga–Zn oxide (In:Ga:Zn = 1:3:2)", "defect": "an oxygen vacancy", "method": "Plane-wave PAW DFT in VASP 6.6.1, with the potentials In_d, Ga_d_GW, Zn, O and H, at 450 eV, in a periodic amorphous cell of about 72 metal atoms, made self-consistent at the one k-point (¼, ¼, ¼). Each run begins with a rough one in PBEsol, which in a charged cell gives a BRMIX warning, as it starts from neutral atoms. Every run is a single point at a structure that r²SCAN relaxed in our DFT code, in a cell that a learned potential had quenched. A defect's structure is a minimum from a search about one site. It needn't be the lowest there, nor its charge the stable one. The cell has one defect for about 100 O, and a uniform background cancels any charge. Its O are matched to the perfect film's by the least movement, which also names any vacant site, and a distance from the defect is from the nearest of that site and its H. r²SCAN and LAK are meta-GGAs, and HSE06 is a screened hybrid. A hyperfine coupling, as ESR or ENDOR sees it, is between the cell's one unpaired electron and a nucleus, with the atoms at rest, scalar relativity and no spin–orbit coupling. It has an isotropic (Fermi contact) part and a dipolar one, and its principal values include both. The core's polarisation is included for O, and left out for the metals. The nuclear g-factors are 5.586 for ¹H, −0.758 for ¹⁷O, 1.231 for ¹¹⁵In, 1.344 for ⁶⁹Ga and 0.350 for ⁶⁷Zn, from PySCF's table. An atom's spin is that within its own sphere, so the atoms' spins add up to less than one, and H's small sphere holds only about 37% of a neutral H atom's. The spread is the share of the atoms over which the spin lies, by the participation ratio of their spins' sizes. The pattern's standard deviation is that in field of all the ESR lines together, resolved splittings included, from the couplings of all the cell's In, Ga and H, taken as those isotopes, over all directions, at a g of 2 and in a much greater field. It isn't one line's width, and where one nucleus gives most of it, ESR may see separate lines. In, Ga and Zn count as bonded to O within 2.65, 2.35 and 2.5 Å, and to H within 2.45, 2.2 and 2.25, and H to O within 1.3.", "film's_making": "The film is modelled by 8 cubic, periodic and stoichiometric cells of 168 atoms, with no surface and no hydrogen of their own. A learned potential cooled each from a melt, at 10 K/ps from 1,900 to 700 K, at no pressure. r²SCAN relaxed the cells to zero pressure, though a cube keeps a shear stress of about 1 GPa, and aged them: it put a vacancy (neutral, and +2) or a proton at each O, or a hydride beside each metal atom, relaxed, undid that and relaxed again, and kept any form that was over 0.04 eV lower with no O–O or metal–metal bond. A wider search can still find lower ones. A sputtered or ALD film isn't made so, and its structure may differ.", "known_errors": "Such a form is almost never the stable one, and many sites have none. Of about 2,100, 99% lay over the mean of the two neighbouring charges in HSE06, and a neutral H atom by 1.7 to 3.2 eV. In eight small radicals in r²SCAN, each element's largest principal values were on average within 3% of those of PySCF with all electrons. In another, whose spin lies in a p orbital of O, r²SCAN's isotropic part there was 50% too large, and HSE06's 4%. At a Zn with spin in its d shell, the core's term that is left out can exceed the isotropic coupling. In six defects' cells in r²SCAN, four k-points moved the largest isotropic coupling by at most 3%, though in three the gap closed, so a larger cell, which wasn't tried, might not hold the electron so. LAK's and HSE06's values are at r²SCAN's structure, and would differ at their own. No second code has repeated a film.", "lab_check": "Against the largest principal values at ten nuclei, of interstitial Zn in ZnSe, H in CaF₂, muonium in MgO and the radicals ZnH, GaO and InO, HSE06's median miss was 5%, with eight within 30%, which passes our bars of 15% and three quarters. r²SCAN's was 5%, and LAK's 6%. But the only Ga and In among them, in GaO and InO, were 46 and 68% too small in HSE06, 30 and 44% in r²SCAN, and 10 and 12% in LAK. We found no measured coupling of a vacancy, or in a film.", "series": "Hyperfine couplings: oxygen vacancies in amorphous In–Ga–Zn oxide (In:Ga:Zn = 1:3:2)", "cell": {"name": "cell 5, site 78", "atoms_with_no_defect": "In12 Ga36 Zn24 O96", "side_Å": 12.89, "film's_density_g/cm³": 5.48}, "charge": "+1", "metals_about_the_vacant_site_in_the_perfect_film": "InGaZn2", "atoms_within_4_Å_of_the_defect_or_described_below,_by_their_numbers_in_this_cell,_xyz_in_Å": "the vacant site: 0.00 0.00 0.00; Ga 28: -0.67 1.39 0.57; Zn 61: -1.17 -1.19 -0.88; O 96: 0.67 2.11 -0.56; Zn 69: 1.29 -1.52 1.19; O 166: -0.04 -2.41 0.05; O 145: 2.35 0.16 1.20; In 2: 2.48 0.87 -0.78; O 88: -0.03 1.85 2.29; O 155: 2.41 -1.11 -1.38; O 144: -0.46 -1.48 -2.66; O 157: -1.90 2.50 -0.39; O 136: -3.01 -0.93 -0.51; O 147: 0.39 -1.07 2.99; Ga 35: 1.30 -1.95 -2.58; Zn 52: -1.58 -1.41 2.83; O 148: -2.83 0.05 2.25; Ga 40: 0.61 0.69 3.62; Ga 23: -0.67 3.23 -1.80; O 82: 2.52 -3.03 0.47; In 7: 1.68 3.98 -0.03", "electrons": "one more than O²⁻, OH⁻, H⁻ and H₂ need", "energy_over_the_mean_of_the_two_neighbouring_charges'_forms_in_HSE06_in_dft,_which_is_positive_if_this_form_is_never_the_stable_one_eV": 0.5, "spin's_spread": {"r²SCAN": 0.032, "LAK": 0.032, "HSE06": 0.028}, "atom_with_the_most_spin_in_its_sphere": {"r²SCAN": "Ga 28", "LAK": "Ga 28", "HSE06": "Ga 28"}, "nuclei,_which_are_any_H_and_the_atoms_with_the_most_spin_or_contact_density": [{"nucleus": "⁶⁹Ga of atom 28", "neighbours": "O at 1.89, 1.90 and 1.91 Å; nearest metal Zn at 2.99 Å", "from_the_defect_Å": 1.64, "in_the_perfect_film": "O at 1.79, 1.86, 1.87 and 1.91 Å; nearest metal Ga at 2.97 Å", "moved_from_there_Å": 0.19, "spin_in_s,_p_and_d": {"r²SCAN": "0.141 0.121 0.004", "LAK": "0.145 0.118 0.003", "HSE06": "0.146 0.123 0.007"}, "isotropic_coupling_MHz": {"r²SCAN": 2740, "LAK": 2860, "HSE06": 2812}, "principal_values_MHz": {"r²SCAN": [2664, 2667, 2890], "LAK": [2779, 2782, 3018], "HSE06": [2732, 2736, 2967]}}, {"nucleus": "¹⁷O of atom 157", "neighbours_(and_how_many_O_each_metal_has)": "Ga at 1.91 Å (3 O), Ga at 2.00 Å (5 O), Zn at 2.05 Å (4 O), Zn at 2.17 Å (4 O)", "from_the_defect_Å": 3.16, "in_the_perfect_film": "Ga at 1.87 Å (4 O), Zn at 2.03 Å (4 O), Ga at 2.08 Å (5 O), Zn at 2.11 Å (4 O)", "moved_from_there_Å": 0.05, "spin_in_s,_p_and_d": {"r²SCAN": "0.005 0.050 0.000", "LAK": "0.005 0.054 0.000", "HSE06": "0.005 0.049 0.000"}, "isotropic_coupling_MHz": {"r²SCAN": -42.1, "LAK": -45.0, "HSE06": -42.7}, "principal_values_MHz": {"r²SCAN": [-31.7, -31.8, -62.8], "LAK": [-34.6, -34.8, -65.6], "HSE06": [-32.3, -32.6, -63.2]}}, {"nucleus": "¹⁷O of atom 96", "neighbours_(and_how_many_O_each_metal_has)": "Ga at 1.90 Å (3 O), Ga at 2.14 Å (5 O), In at 2.20 Å (5 O), In at 2.21 Å (5 O)", "from_the_defect_Å": 2.29, "in_the_perfect_film": "Ga at 1.91 Å (4 O), Ga at 2.00 Å (5 O), In at 2.09 Å (5 O), In at 2.18 Å (6 O)", "moved_from_there_Å": 0.34, "spin_in_s,_p_and_d": {"r²SCAN": "0.005 0.049 0.000", "LAK": "0.005 0.052 0.000", "HSE06": "0.006 0.048 0.000"}, "isotropic_coupling_MHz": {"r²SCAN": -46.5, "LAK": -48.7, "HSE06": -47.0}, "principal_values_MHz": {"r²SCAN": [-36.4, -36.7, -66.5], "LAK": [-38.7, -38.9, -68.4], "HSE06": [-36.9, -37.2, -66.9]}}, {"nucleus": "⁶⁷Zn of atom 61", "neighbours": "O at 1.89, 1.90 and 1.94 Å; nearest metal Zn at 2.94 Å", "from_the_defect_Å": 1.88, "in_the_perfect_film": "O at 1.93, 1.94, 1.94 and 1.94 Å; nearest metal Zn at 2.92 Å", "moved_from_there_Å": 0.13, "spin_in_s,_p_and_d": {"r²SCAN": "0.005 0.019 0.020", "LAK": "0.003 0.019 0.021", "HSE06": "0.007 0.021 0.016"}, "isotropic_coupling_MHz": {"r²SCAN": 20.1, "LAK": 11.5, "HSE06": 25.3}, "principal_values_MHz": {"r²SCAN": [12.2, 16.6, 31.5], "LAK": [3.2, 7.5, 23.6], "HSE06": [17.9, 21.4, 36.5]}}, {"nucleus": "¹¹⁵In of atom 7", "neighbours": "O at 2.04, 2.11, 2.11, 2.18 and 2.20 Å; nearest metal Zn at 2.97 Å", "from_the_defect_Å": 4.32, "in_the_perfect_film": "O at 2.05, 2.07, 2.09, 2.12 and 2.25 Å; nearest metal Zn at 3.00 Å", "moved_from_there_Å": 0.2, "spin_in_s,_p_and_d": {"r²SCAN": "0.002 0.002 0.001", "LAK": "0.002 0.002 0.001", "HSE06": "0.002 0.002 0.001"}, "isotropic_coupling_MHz": {"r²SCAN": 66.1, "LAK": 58.3, "HSE06": 55.7}, "principal_values_MHz": {"r²SCAN": [62.7, 63.7, 72.0], "LAK": [54.6, 55.6, 64.6], "HSE06": [52.4, 53.2, 61.6]}}, {"nucleus": "⁶⁷Zn of atom 69", "neighbours": "O at 1.97, 1.98, 2.07 and 2.07 Å; nearest metal Zn at 3.04 Å", "from_the_defect_Å": 2.32, "in_the_perfect_film": "O at 2.01, 2.04, 2.10, 2.10 and 2.19 Å; nearest metal Zn at 3.01 Å", "moved_from_there_Å": 0.23, "spin_in_s,_p_and_d": {"r²SCAN": "-0.001 -0.001 0.003", "LAK": "-0.002 -0.001 0.003", "HSE06": "-0.001 -0.001 0.002"}, "isotropic_coupling_MHz": {"r²SCAN": -5.9, "LAK": -6.4, "HSE06": -5.1}, "principal_values_MHz": {"r²SCAN": [-5.1, -6.0, -6.5], "LAK": [-5.7, -6.5, -7.1], "HSE06": [-4.3, -5.2, -5.6]}}], "ESR_pattern's_standard_deviation_mT": {"whole": {"r²SCAN": 109.8, "LAK": 114.5, "HSE06": 112.6}, "without_the_nucleus_that_adds_most": {"r²SCAN": 7.3, "LAK": 6.4, "HSE06": 6.2}}, "run_times": ["r²SCAN single point with spin, and hyperfine couplings, in VASP (167 atoms): 1,914 s on 16 vCPUs (Intel Xeon).", "LAK single point with spin, and hyperfine couplings, in VASP (167 atoms): 1,848 s on 16 vCPUs (AMD EPYC).", "HSE06 single point with spin, and hyperfine couplings, in VASP (167 atoms): 4,650 s on 32 vCPUs (Intel Xeon)."]}